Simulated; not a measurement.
{"formula": "Sr3Au8Al3", "space_group": "C2/m", "property": "optical response and colour of a metal", "method": {"name": "r²SCAN", "program": "dft", "known_error": "In our tests on 21 metals, its reflectance near 633 nm missed the measured one by 4 percentage points in the median, but by 19 to 28 in copper, TiN and AuAl₂, and in an earlier test by 38 in VN."}, "notes": ["The spectrum is that of independent particles, without local fields or spin–orbit coupling. The free electrons' damping isn't calculated, but taken as 0.1 eV. The transitions between bands are smeared by 0.1 eV, and their lifetimes, which would smooth peaks and dips, are left out.", "A reflectance is a flat surface's at normal incidence, and the colour is that of its mirror reflection in daylight. They and ε are means over polarisations. The film is free-standing and has that mean ε, and the sunlight is AM1.5G. The sphere is far smaller than the wavelength, and a value for a range is a mean over photon energy.", "r²SCAN puts the filled d bands of Au too high, so any transitions from them begin too low, in a true metal by some tenths of an eV.", "The lowest plasmon is taken as the first energy at which ε₁ rises through zero with an ε₂ under 2, or under 5 if that zero is sharp. The strongest peak of energy loss can lie far higher. Over 8 eV ε₁ often grazes zero, so the plasmon can be many eV wide, and another zero could have counted. Its energy hasn't been tested against measurement."], "structure": {"cell": {"a": 16.812, "b": 4.521, "c": 9.228, "beta": 120.06}, "sites": [["Sr", "2a", 0, 0, 0], ["Sr", "4i", 0.2946, 0, 0.3483], ["Au", "4i", 0.1068, 0, 0.3807], ["Au", "4i", 0.1402, 0, 0.8376], ["Au", "4i", 0.359, 0, 0.7664], ["Au", "4i", 0.4799, 0, 0.3128], ["Al", "2c", 0, 0, 0.5], ["Al", "4i", 0.3193, 0, 0.9988]], "relaxed_in": "r²SCAN", "starting_structure": "a calculated one from the Alexandria database"}, "values": {"unscreened_plasma_energy_of_free_electrons_eV": 3.94, "least_unscreened_plasma_energy_over_polarisations_eV": 3.2, "polarisation_of_plasmon_and_onset": "in the direction in which the crystal conducts best", "lowest_plasmon_eV": 11.47, "interband_onset_eV": null, "reflectance_percent": {"450 nm": 58, "550 nm": 60, "633 nm": 65, "650 nm": 66}, "permittivity_at_633_nm": {"ε1": -10, "ε2": 14}, "interband_ε2": {"0.5 eV": 93, "0.75 eV": 63, "1 eV": 41, "1.25 eV": 27, "1.5 eV": 23, "2 eV": 13, "3 eV": 6.7, "5 eV": 4.8}, "plasmonic_quality_−ε1/ε2_at_633_nm": 0.73, "colour_CIELAB": {"L*": 82, "a*": 2, "b*": 3, "C*": 4}, "sunlight_absorbed_by_an_opaque_piece_percent": 33, "daylight_through_a_10_nm_film_percent": 33, "width_of_hyperbolic_range_eV": 0.0, "absorption_of_a_small_sphere_in_water_um2_per_um3": {"400 to 700 nm": 25, "700 to 1350 nm": 4.7}, "mean_interband_ε2_from_800_to_2500_nm": 46}, "ground_state": {"method": "r²SCAN", "program": "dft", "energy_above_hull_meV_per_atom": 33, "magnetic_order": "none"}, "notes_on_the_results": {"notes": ["The free electrons' plasma energy is 3.94 eV (4.8 along b, 3.6 nearly perpendicular to the ab plane and 3.2 at 8° from a). The plasmon is given for light polarised in the direction in which the crystal conducts best. That polarisation's ε₁ first rises through zero at 8.33 eV, but with an ε₂ of 2.4 that is too damped to count as a plasmon. With such a loss a zero counts only if its width is under a fifth of its energy, and this one's width is 7.27 eV. The lowest zero that is sharp, or has little loss, is the plasmon at 11.47 eV.", "For light polarised in the direction in which the crystal conducts best, the ε₂ of the transitions between bands is already over 1 at 0.3 eV, the lowest energy that is looked at, so no onset is given. A clear window, in which it stays under 1 just above the plasmon, is looked for only where the plasmon lies under 5 eV.", "At 633 nm, by axis, ε is −13 + 16i along b, −12 + 13i at 24° from c and −5.0 + 13i at 54° from a. Depending on the polarisation, the reflectance runs from 56 to 70%, a contrast of 13 points by the unrounded values.", "The absorption of a small sphere of it in water has no strong, clear peak between 0.5 and 5 eV, but rises to 75 μm² per μm³ by 5 eV. The sphere's plasmon needs ε₁ near −3.5 and a small ε₂.", "From 4.04 eV to 5.53 eV, ε₁ is negative for one polarisation and positive for another, and that is the widest of several such stretches. But to count as hyperbolic it has to be larger in size than ε₂ in both, and no such range is 0.05 eV wide. Within that stretch it comes nearest at 4.68 eV, where ε is −1.4 + 4.0i along b and 1.0 + 5.1i at 12° from c."]}, "run_times": {"this_property": ["r²SCAN single point with independent-particle optics (14 atoms, 225 k-points, 199 bands, k·p interpolation between the k-points): 90 s on 16 vCPUs (AMD EPYC)."]}}